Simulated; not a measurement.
{"formula": "Fe2VAl", "space_group": "Fm-3m", "property": "quasiparticle band gap", "method": {"name": "G₀W₀ from HSE06 with the DFT code's correction for the incomplete basis, without phonons or spin–orbit coupling", "program": "The DFT code, with the basis correction from", "known_error": "In our tests on 5 compounds of Fe, Co or Ni, G₀W₀ from HSE06 with the basis correction and the self-energy's diagonal alone missed 4 measured band gaps by 0.8 eV on average (by 83% in the median) and by 1.8 at worst, and was always too wide. It lay 0.32 eV above one measured optical gap (119%), which an exciton can lower. Spin–orbit coupling was left out of those tests."}, "notes": ["If the gap lies between d levels of Fe, it is among the least sure in GW, and can change by over 0.5 eV with the functional that GW starts from."], "values": {"band_gap_eV": 0.28, "gap_type": "indirect", "valence_top_at": "Γ", "conduction_bottom_at": "X", "least_direct_gap_eV": 0.53, "least_direct_gap_at": "X", "numerical_error_eV": 0.27, "quasiparticle_weight_at_valence_top": 0.72, "quasiparticle_weight_at_conduction_bottom": 0.73, "gap_between_the_same_states_in_HSE06_eV": 1.17, "gap_between_the_same_states_with_bare_exchange_eV": null}, "structure": {"cell": {"a": 5.657}, "sites": [["Fe", "8c", 0.25, 0.25, 0.25], ["V", "4a", 0, 0, 0], ["Al", "4b", 0.5, 0.5, 0.5]], "relaxed_in": "r²SCAN", "starting_structure": "a calculated one from the Materials Project"}, "ground_state": {"method": "r²SCAN", "program": "dft", "energy_above_hull_meV_per_atom": 0, "band_gap_eV": 0.17, "magnetic_order": "none"}, "notes_on_the_results": {"notes": ["On 343 k-points, with the screening and the empty bands cut off at 100 eV, G₀W₀'s gap is an unconverged 0.12 eV between the final edge states. Extrapolating the mesh, from 128 and 343 points, changes that by 0.00 eV. The DFT code's own correction for the incomplete basis, taken from two further runs on that finer mesh, one without it and one with it and with the program's own choice of bands and screening cutoff, changes it by +0.16 eV. An edge lies between the mesh's points, where the correction is interpolated. The numerical error is about ±0.27 eV, mostly from the basis. The basis's share of that error isn't measured for this crystal, but is taken as 40% of the correction, and at least 0.25 eV.", "An edge lies at a k-point that only the coarser mesh has, so the gap with bare exchange isn't given.", "The compact d levels of Fe and V converge very slowly with the basis in GW, so where they form a band edge, the gap rests on the DFT code's correction for that basis, and may be off by a few tenths of an eV. Its accuracy isn't established for V, where the error may be larger.", "As is usual, this G₀W₀ takes only the self-energy's diagonal, and linearises the quasiparticle equation. The weights Z are from the runs without the basis correction.", "The DFT code gives the quasiparticle levels and their correction for the basis, and our own scripts extrapolate them in k-points and interpolate them onto a denser mesh of k-points."]}, "run_times": {"this_property": ["G₀W₀@HSE06 quasiparticle energies with their ground state, 2 runs (4 atoms, 127 bands, 100 eV screening cutoff): 15 s (128 k-points) and 38 s (7×7×7 k-mesh) on 4 vCPUs.", "r²SCAN single point with band energies (4 atoms, 8×8×8 k-mesh, bands at 26 k-points): 4 s on 4 vCPUs (Intel Xeon Platinum 8488C).", "G₀W₀@HSE06 quasiparticle energies without the basis correction, with their ground state (4 atoms, 7×7×7 k-mesh, 127 bands, 100 eV screening cutoff): 1.9 min on 4 vCPUs (Intel Xeon).", "G₀W₀@HSE06 quasiparticle energies with the basis correction, with their ground state (4 atoms, 7×7×7 k-mesh, 105 bands, 100 eV screening cutoff): 2.1 min on 4 vCPUs (Intel Xeon).", "Together these used 20 vCPU-minutes."]}}